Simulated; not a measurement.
{"formula": "PdPt7", "space_group": "Fm-3m", "property": "orbital make-up of the electronic states", "method": {"name": "r²SCAN, with Löwdin's projections of the states", "program": "our DFT code", "known_error": "In our tests on 61 crystals, our DFT code and VASP agreed within 0.05 eV on a centre and 1 point on a share nine times in ten, but another choice of orbitals often changes a share by 10 to 60% of itself, and typically moves a centre by 0.1 eV, or by 0.3 for an early metal's d and 0.7 for a metal's p."}, "notes": ["Our DFT code projects the states on free atoms' orbitals, made orthogonal by Löwdin's method, and our own script averages over energy, so counts and shares are approximate.", "The values leave out spin–orbit coupling."], "caution": "Some of these results are doubtful; see the notes after them.", "structure": {"cell": {"a": 7.867}, "sites": [["Pd", "4a", 0, 0, 0], ["Pt", "4b", 0.5, 0.5, 0.5], ["Pt", "24d", 0, 0.25, 0.25]], "relaxed_in": "r²SCAN", "starting_structure": "a calculated one from the Open Quantum Materials Database"}, "values": {"filled_shells": null, "shares_at_the_fermi_level_percent": null}, "ground_state": {"method": "r²SCAN", "program": "our DFT code", "energy_above_hull_meV_per_atom": 0, "magnetic_order": "ferromagnetic", "kind_of_order_is_decided_in_this_method": false}, "notes_on_the_results": {"notes": ["A run for this analysis departs from the ground state's: a moment differs by 0.23 μB. So one of the two isn't converged, or they are in different states. For that reason its figures, which follow, don't count as the crystal's values. Filled states per atom, of the shells that this analysis covers, with their centre, and in brackets their mean energies around the 10% and the 90% mark: Pd 4d, 9.3 electrons at −2.75 eV (−5.53 to −0.45); Pt 5d, 8.9 electrons at −3.38 eV (−6.07 to −0.61). Energies are from the Fermi level, and states are counted down to −12 eV. A shell may have gaps between its marks, and a little weight in a distant band can pull either one far out.", "A run for this analysis departs from the ground state's: a moment differs by 0.23 μB. So one of the two isn't converged, or they are in different states. For that reason its figures, which follow, don't count as the crystal's values. States at the Fermi level, per eV and per atom of each element: Pd 4d 1.806 and Pt 5d 1.834. So the states there are 12% Pd 4d, 85% Pt 5d and 3% in other orbitals. All the states, of both spins, per eV and atom: 1.894 at the Fermi level. Below it they average 1.935 over 0.3 eV and 1.354 over 1.5 eV, and above it 1.391 and 0.561. Within 1.5 eV of the Fermi level, and averaged over about 0.1 eV, that density is highest (2.01) at −0.10 eV. It is lowest (0.22) at +0.85 eV.", "The remaining notes are on the crystal's structure and ground state.", "The magnetic order is undecided, since the lowest states are too close to rank with confidence. DFT often gives a metal weak moments that the real one lacks, so this one's may not be real."]}, "run_times": {"this_property": ["Our DFT code, r²SCAN single point with density of states, 4 runs (16 atoms, 1,296-point k-mesh for the density of states, spin-polarised): from 82 s (245 k-points) to 2.6 min (700 k-points) on 16 vCPUs (AMD EPYC), summing to 8.1 min."]}}